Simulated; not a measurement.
{"formula": "NiAgZn6", "space_group": "P4/mmm", "property": "Bader charges", "method": {"name": "r²SCAN, with Bader's analysis of the density", "program": "our DFT code", "known_error": "In our tests on over 100 crystals, our DFT code's and VASP's mean charges of an element differed by 0.01 e in the median, and by about 0.3 e at most, in perchlorates, where our DFT code's match a calculation with all the electrons."}, "notes": ["A Bader charge is not an oxidation state: in a salt it's usually smaller, and in an alloy it also counts how the atoms share the space.", "Our own script averages the atoms' charges, and gives any maximum of the density on a bond between two like atoms of a non-metal or metalloid to those atoms.", "Electrons between the atoms, as in an electride, count as an atom's unless the density has a maximum there."], "structure": {"cell": {"a": 3.786, "c": 7.625}, "sites": [["Ni", "1a", 0, 0, 0], ["Ag", "1b", 0, 0, 0.5], ["Zn", "1c", 0.5, 0.5, 0], ["Zn", "1d", 0.5, 0.5, 0.5], ["Zn", "4i", 0, 0.5, 0.2325]], "relaxed_in": "r²SCAN", "starting_structure": "a calculated one from the Alexandria database"}, "values": {"mean_charges_e": {"Ni": -0.3, "Ag": -0.36, "Zn": 0.11}, "mean_basin_volumes_Å3": {"Ni": 13.2, "Ag": 17.5, "Zn": 13.1}}, "ground_state": {"method": "r²SCAN", "program": "our DFT code", "energy_above_hull_meV_per_atom": 61, "magnetic_order": "none"}, "run_times": {"this_property": ["Our DFT code, r²SCAN single point with Bader charges (8 atoms, 810 k-points): 25 s on 4 vCPUs (AMD EPYC)."]}}